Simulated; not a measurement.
{"title": "Sn dissolved in β-W", "series": ["Guests in β-W, on the host's site", "Sn in elemental metals, on the host's site"], "method": "Plane-wave PAW DFT in our DFT code, in a neutral periodic cell of the ideal crystal, of fixed size, at 0 K, with no zero-point energy or spin–orbit coupling. The learned potential PET-OMat-S 1.0 proposed starting structures, and gives none of the values. r²SCAN relaxed them with quicker settings: a 2×2×2 k-mesh, a smearing of 0.2 eV, coarser grids, larger cores for a host's late metals, and plane waves that fade out around 390 eV. r²SCAN's energies are single points at those structures, on a 5×5×5 mesh (interpolated from a coarser one) with that cutoff at 390 eV and a search for lower electronic and magnetic states, and are extrapolated from a smearing of 0.1 eV to none. PBEsol, RPBE and optB86b-vdW gave single points on the coarse mesh, with spin only where r²SCAN has moments and with those structures stretched to each one's own lattice, and take r²SCAN's correction for the mesh.", "definitions": "A solution energy is that of putting one guest atom in the crystal, and is positive where that costs energy. The guest comes from white (β) Sn. A removed host atom joins the host. A relaxation volume is by how much the defect would swell a free crystal, from the cell's pressure. The strain energy is roughly what that swelling would take off the solution energy, and hasn't been taken off. A route's highest saddle includes the making of any vacancy, and so is its activation energy in equilibrium, along its easiest direction. Routes and sites that aren't listed aren't compared, and may be lower.", "known_errors": "These solution energies haven't been checked against measurements. In metals, solutes' activation energies by vacancies were on average 6% off the measured ones, and their differences 74%. That misses our mark for the differences. In tests, a final mesh 1.6 times as dense moved 9 solution energies by 0.03 eV on average (0.9% of their size, and 0.06 eV at most). Cells of twice the size moved 15 solution energies by 0.05 eV on average (1.4% of their size, and 0.19 eV at most). VASP in our DFT code's place moved 9 solution energies by 0.01 eV on average (0.3% of their size, and 0.03 eV at most).", "host": {"name": "β-W", "structure": "A15 (the β phase)", "space_group": "Pm-3n (223)", "r²SCAN lattice constants, Å": [5.054, 5.054, 5.054], "r²SCAN bulk modulus, GPa": 314, "supercell": "128 sites, at least 14.29 Å from their images"}, "sites": {"on the W site": {"solution energy, eV": {"r²SCAN": 1.6, "PBEsol": 1.51, "RPBE": 1.72, "optB86b-vdW": 1.65}, "agreement": "r²SCAN, PBEsol, RPBE and optB86b-vdW put it from 1.51 to 1.72 eV, a spread of 13% of r²SCAN's value.", "in r²SCAN": {"guest's nearest atoms' distances, Å": {"W": [2.87, 2.87, 2.87, 2.87, 2.87, 2.87, 2.87, 2.87, 2.87, 2.87, 2.87, 2.87]}, "guest's Bader charge, e": -0.29, "guest's Bader volume, Å³": 17.4, "guest's moment, μB": 0.0, "relaxation volume, Å³": 2.7, "those distances in the perfect crystal, Å": {"W": [2.83, 2.83, 2.83, 2.83, 2.83, 2.83, 2.83, 2.83, 2.83, 2.83, 2.83, 2.83]}, "guest's distance from the site, Å": 0.0, "largest move of a host atom, Å": 0.04, "strain energy of the fixed cell, eV": 0.0, "atoms around the guest (x y z from it, Å)": "W -2.56 -1.28 0.00; W -2.56 1.28 0.00; W 0.00 -2.56 -1.28; W 2.56 1.28 0.00; W 0.00 -2.56 1.28; W 0.00 2.56 -1.28; W 2.56 -1.28 0.00; W 0.00 2.56 1.28; W -1.28 0.00 -2.57; W 1.28 0.00 -2.57; W 1.28 0.00 2.57; W -1.28 0.00 2.57", "each Wyckoff site's energy over the lowest, with the quicker settings, eV": [["2a", 0.0], ["6c", 0.24]]}}}, "compared": {"each route's highest saddle over the guest on its lowest site, eV": {"by vacancies": {"r²SCAN": 6.34, "PBEsol": 6.18, "RPBE": 5.85, "optB86b-vdW": 5.95}}}, "run_times": ["r²SCAN relaxation of the perfect supercell, in our DFT code (128 atoms): 149 s on 16 vCPUs (AMD EPYC).", "r²SCAN single points at the full cutoff, on the fine mesh with a search for lower electronic states, and on the coarse mesh, in our DFT code (128 atoms): 1,585 s on 16 vCPUs (AMD EPYC).", "single points in PBEsol, RPBE, optB86b-vdW, in our DFT code (128 atoms): 244 s on 8 vCPUs (AMD EPYC).", "relaxations of a reference crystal or molecule in each functional, in our DFT code, 6 runs (1 to 8 atoms): 4 to 49 s each on 8 vCPUs (AMD EPYC, Intel Xeon).", "a search for single sites' forms with the learned potential PET-OMat-S 1.0, which only proposes structures (128 atoms): 66 s on 4 vCPUs (Intel Xeon).", "r²SCAN relaxations of one site, in our DFT code (128 atoms): 522 s on 8 vCPUs (Intel Xeon 6975P-C).", "r²SCAN single points at the full cutoff, on the fine mesh with a search for lower electronic states, and on the coarse mesh, in our DFT code (128 atoms): 41 s on one H100.", "single points in PBEsol, RPBE, optB86b-vdW, in our DFT code (128 atoms): 11 s on one H100."]}